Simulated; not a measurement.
{"formula": "Rb2YAcSe4", "space_group": "P2/m", "property": "electric field gradients and quadrupole couplings", "method": {"name": "r²SCAN+rVV10", "program": "dft", "known_error": "In our tests on 74 crystals, 83 quadrupole couplings of various elements lay typically 10% from the measured ones, and within 25% four times in five, though small ones can be far off."}, "notes": ["The gradients are for atoms at rest. Vzz is the tensor's principal value of largest size. A coupling is the size of eQVzz/h, for the isotope's tabulated quadrupole moment Q (Stone, IAEA, INDC(NDS)-0833, 2021). A site's number counts its element's sites in the structure's order.", "We haven't compared a gradient at Ac with measurement, so the known error doesn't cover it.", "The values leave out spin–orbit coupling.", "The remaining notes are on the crystal's structure and ground state.", "The gap in r²SCAN+rVV10 is typically 20 to 30% too narrow, by our tests.", "With spin–orbit coupling a gap in r²SCAN+rVV10 is usually too narrow, so it needn't be nearer the real one than the gap without."], "structure": {"cell": {"a": 7.621, "b": 4.389, "c": 8.305, "beta": 107.67}, "sites": [["Rb", "1a", 0, 0, 0], ["Rb", "1e", 0.5, 0.5, 0], ["Y", "1f", 0, 0.5, 0.5], ["Ac", "1g", 0.5, 0, 0.5], ["Se", "2m", 0.2171, 0, 0.7], ["Se", "2n", 0.246, 0.5, 0.2924]], "relaxed_in": "r²SCAN+rVV10", "starting_structure": "a calculated one from the Alexandria database"}, "values": {"sites": {"Rb1": {"Vzz_1e21_V_per_m2": -4.76, "asymmetry": 0.24, "Vzz_axis": "at 42° to its shortest bond (to Se)", "isotope": "87Rb", "quadrupole_coupling_size_MHz": 15.4, "highest_NQR_line_MHz": 7.75}, "Rb2": {"Vzz_1e21_V_per_m2": -3.39, "asymmetry": 0.24, "Vzz_axis": "at 44° to its shortest bond (to Se)", "isotope": "87Rb", "quadrupole_coupling_size_MHz": 11.0, "highest_NQR_line_MHz": 5.53}, "Y": {"Vzz_1e21_V_per_m2": 2.09, "asymmetry": 0.17}, "Ac": {"Vzz_1e21_V_per_m2": 12.8, "asymmetry": 0.69}, "Se1": {"Vzz_1e21_V_per_m2": -5.12, "asymmetry": 0.54}, "Se2": {"Vzz_1e21_V_per_m2": 4.73, "asymmetry": 0.58}}}, "ground_state": {"method": "r²SCAN+rVV10", "program": "dft", "energy_above_hull_meV_per_atom": 23, "magnetic_order": "none"}, "run_times": {"this_property": ["r²SCAN+rVV10 single point with electric field gradients (8 atoms, 140 k-points): 50 s on 4 vCPUs (Intel Xeon)."]}}